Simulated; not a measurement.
{"formula": "BaMoF5", "space_group": "C2/c", "property": "relaxed structure and formation energy", "method": {"name": "r²SCAN+U (U = 2.7 eV on Mo)", "program": "dft", "known_error": "On oxides and halides with a U in our tests, it missed measured formation enthalpies by 0.03 eV per atom and volumes by 1% on average. Its competing phases and elements may have used any of our builds. Put on one zero, their energies agreed within 0.13 meV per atom in nine of ten, but about one magnetic run in fifty ended in another state."}, "notes": ["The hull is built from a list of measured and predicted phases of these elements, in the same method. Most of those were relaxed by a learned potential and then loosely by DFT, which in a few left the potential's cell as it was.", "The energies of the metals with a U, and of O₂, F₂ and Cl₂, each have a shift that is fitted to measured formation enthalpies.", "In our tests on fluorides of Cr and Co, the method favoured the metal's higher valence by about 0.2 eV per metal atom, which bears on the energy above the hull.", "A label such as F1 counts that element's sites, in the structure's order.", "The formation energy is relative to bcc Ba, Mo's fitted energy and F₂'s fitted energy.", "The gap in r²SCAN+U may be too narrow, but a U on Mo or W can also open a gap in a crystal that is really a metal.", "r²SCAN+U can choose the wrong magnetic order, or give one to a crystal that really has none."], "values": {"formation_energy_eV_per_atom": -3.375, "energy_above_hull_meV_per_atom": 45, "band_gap_eV": 3.94, "gap_is_direct": true, "least_direct_gap_eV": 3.94, "density_g_per_cm3": 3.98, "volume_Å3_per_atom": 19.57, "magnetic_order": "antiferromagnetic", "kind_of_order_is_decided_in_this_method": true, "net_moment_μB_per_formula_unit": 0.0, "dimensions_of_bonding": 3, "is_polar": false, "nearest_neighbours_Å": {"Mo–F": 2.03, "Ba–F": 2.53}, "neighbours": {"Ba": "7 F at 2.53 to 2.83 Å [distorted BaF₇ pentagonal bipyramid]", "Mo": "6 F (2 at 2.03, 2 at 2.07 and 2 at 2.13 Å) [MoF₆ octahedron, angles 84 to 96°]", "F1": "2 Mo at 2.13 Å (154° apart) and 1 Ba at 2.83 Å", "F2": "1 Mo at 2.07 Å and 2 Ba at 2.62 and 2.66 Å", "F3": "1 Mo at 2.03 Å and 1 Ba at 2.53 Å"}, "shortest_distances_of_other_pairs_Å": {"Ba–Mo": 3.91}, "lowest_mixture_of_other_formulas": [{"formula": "Ba2MoF7", "space_group": "Cc", "share_of_atoms": 0.714, "formation_energy_eV_per_atom": -3.65, "structure_is_by_analogy": true}, {"formula": "MoF3", "space_group": "R-3c", "share_of_atoms": 0.286, "formation_energy_eV_per_atom": -2.795, "structure_is_from": "the Materials Project"}], "energy_above_that_mixture_meV_per_atom": 31}, "structure": {"cell": {"a": 10.001, "b": 7.269, "c": 8.281, "beta": 114.44}, "sites": [["Ba", "4e", 0, 0.4558, 0.25], ["Mo", "4a", 0, 0, 0], ["F", "4e", 0, 0.067, 0.25], ["F", "8f", 0.0095, 0.2823, 0.9725], ["F", "8f", 0.2225, 0.019, 0.6128]], "relaxed_in": "r²SCAN+U (U = 2.7 eV on Mo)", "before_relaxation": {"source": "a calculated one from the Alexandria database", "space_group": "C2/c", "cell": {"a": 10.12, "b": 7.382, "c": 8.419, "beta": 114.22}, "sites": [["Ba", "4e", 0, 0.4584, 0.25], ["Mo", "4a", 0, 0, 0], ["F", "4e", 0, 0.066, 0.25], ["F", "8f", 0.0085, 0.2836, 0.9735], ["F", "8f", 0.2236, 0.0174, 0.6124]]}}, "notes_on_the_results": {"notes": ["DFT reaches this structure both by itself and after a learned potential has taken the relaxation's first steps. No distortion of lower symmetry was looked for, except any that an order of spins or orbitals brings, so the crystal may be unstable against one.", "Through its 7 F, Ba shares edges with 2 Ba and 2 Mo, and corners with 4 Mo. Through its 6 F, Mo shares edges with 2 Ba, and corners with 4 Ba and 2 Mo (Mo–F–Mo 154°).", "The crystal lies 45 meV per atom above another structure of this formula, one built by analogy with a form of BaCrF₅, in space group P2_12_12_1. That structure has a formation energy of −3.420 eV per atom and 15.0 Å³ per atom, and is listed with 28 atoms in its primitive cell. On its own mesh of k-points, that structure's gap is 4.5 eV in r²SCAN+U (a full calculation may find another magnetic order, and a gap that differs by about 1 eV).", "Occupations of the d shells' natural orbitals, out of 1 for each spin, with U = 2.7 eV on Mo: Mo, majority 0.99, 0.98, 0.97, 0.24, 0.20 and minority 0.21, 0.18, 0.10, 0.09, 0.08.", "The band gap is direct, at the zone-boundary point k = (1, 0, 0). The valence bands are as high at the zone-boundary point k = (1, 0, −0.5), to within 0.01 eV. The conduction bands are as low at Γ, to within 0.01 eV. Here k is in the reciprocal axes of the conventional cell."]}, "run_times": {"relaxation_and_ground_state": ["The learned potential PET-MAD, first guess at the structure, which DFT may not use (14 atoms): 9 s on 4 vCPUs (Intel Xeon).", "r²SCAN+U single point, 8 runs (14 atoms): from 11 s (45 k-points, light settings) to 21 s (36 k-points, spin-polarised) on 4 vCPUs (AMD EPYC), summing to 2.2 min.", "r²SCAN+U single point, 9 runs (spin-polarised): from 6 s (14 atoms, 45 k-points, light settings) to 14 s (14 atoms, 144 k-points) on 16 vCPUs (AMD EPYC), summing to 99 s.", "r²SCAN+U relaxation, 2 runs (14 atoms, spin-polarised): 12 s (30 k-points, 5 steps) and 14 s (45 k-points, 6 steps) on 16 vCPUs (AMD EPYC).", "r²SCAN+U single point with band energies, 3 runs (14 atoms, 144 k-points, spin-polarised): from 16 s (bands at 15 k-points) to 39 s (bands at 144 k-points) on 16 vCPUs (AMD EPYC), summing to 81 s.", "Together these used 64 vCPU-minutes."]}}